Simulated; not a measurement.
{"formula": "Ca5Si2O8(CO3)", "space_group": "P2_1/c", "property": "surface energy and band edges", "of": {"face": "(1 0 0)", "terminations": ["2 O, with Ca at 0.78 Å beneath it as cut", "O, with C at 1.26 Å beneath it as cut"]}, "method": {"name": "r²SCAN on a slab, with HSE06 for the band edges that are marked so", "program": "dft", "known_error": "In our tests on ten faces, ionisation energies were on average 0.4 eV off in HSE06 and 0.8 in r²SCAN, and up to 1.1 and 1.7 too low (MgO), and seven faces' affinities 0.3 and 0.4 eV off on average, and up to 0.9 and 1.2; the surface energy is untested."}, "notes": ["The band edges are the crystal's own, and leave out the face's states in the gap, which either side may hold.", "The cut isn't flat, but goes round some atoms.", "The cut breaks 22.9 Ca–O (2.28 to 2.72 Å) bonds per nm², for the two new faces together.", "The slab's two sides differ, so its energy and stress are their means, and any pair of numbers is in the order of the terminations.", "The slab is bare and stoichiometric. A learned potential (PET-OMat) chose its cut and starting positions, from which r²SCAN relaxed it, with its middle held. A reconstruction may have been missed.", "The remaining notes are on the crystal's structure and ground state.", "The gap in r²SCAN is typically 20 to 30% too narrow, by our tests."], "caution": "Some of these results are doubtful; see the notes after them.", "structure": {"cell": {"a": 14.145, "b": 6.687, "c": 10.456, "beta": 101.35}, "sites": [["Ca", "4e", 0.0445, 0.0608, 0.2602], ["Ca", "4e", 0.111, 0.7418, 0.0323], ["Ca", "4e", 0.3262, 0.0082, 0.1333], ["Ca", "4e", 0.3308, 0.0086, 0.5458], ["Ca", "4e", 0.4264, 0.6599, 0.3595], ["Si", "4e", 0.1044, 0.2497, 0.0266], ["Si", "4e", 0.4434, 0.223, 0.3666], ["C", "4e", 0.2196, 0.6994, 0.3114], ["O", "4e", 0.0305, 0.1617, 0.8991], ["O", "4e", 0.0337, 0.1523, 0.6162], ["O", "4e", 0.1288, 0.7181, 0.2924], ["O", "4e", 0.1653, 0.0686, 0.1095], ["O", "4e", 0.17, 0.0766, 0.4769], ["O", "4e", 0.2638, 0.6974, 0.2141], ["O", "4e", 0.2703, 0.688, 0.4289], ["O", "4e", 0.3887, 0.1667, 0.7349], ["O", "4e", 0.4031, 0.505, 0.8607], ["O", "4e", 0.418, 0.1641, 0.9948], ["O", "4e", 0.4406, 0.7415, 0.1265]], "relaxed_in": "r²SCAN", "starting_structure": "a measured one from the Crystallography Open Database", "slab": {"atoms": 152, "thickness_A": 27.7, "surface_cell": {"a": 6.69, "b": 10.46, "gamma": 90.0}}}, "values": {"mean_surface_energy_J_per_m2": 0.87, "ionisation_energy_eV": [7.41, 6.65], "electron_affinity_eV": [2.09, 1.32], "ionisation_energy_hse06_eV": [8.2, 7.42], "electron_affinity_hse06_eV": [1.81, 1.03], "filled_surface_states_above_valence_top_eV": 0.75, "empty_surface_states_below_conduction_bottom_eV": 0.45, "mean_tensile_surface_stress_averaged_over_directions_N_per_m": 0.6, "outer_atoms_move_out_from_slab_middle_A": [{"O": -0.17}, {"O": -1.15}]}, "ground_state": {"method": "r²SCAN", "program": "dft", "energy_above_hull_meV_per_atom": 0, "magnetic_order": "none"}, "notes_on_the_results": {"notes": ["Relaxing moves O atoms by up to 2.0 Å, so the values are of a face that has rearranged, and may no longer end as it was cut.", "The surface stress isn't converged with thickness: a thinner slab gives 0.9 N/m.", "Another cut of this face gives 1.06 J/m², as the mean of its two sides."]}, "run_times": {"this_property": ["The learned potential PET-OMat, first guess at the structure, which DFT may not use (76 atoms): 20 s on 4 vCPUs (AMD EPYC).", "The learned potential PET-OMat, screening and relaxations of candidate slabs, 5 runs: from 14 s (at most 128 atoms) to 28 min (at most 200 atoms, 10 faces) on 16 vCPUs, summing to 47 min.", "r²SCAN relaxation in a fixed cell, 8 runs (cell with vacuum): from 1.9 min (76 atoms, 6 k-points, 13 steps) to 5.0 min (228 atoms, 6 k-points, 7 steps) on 16 vCPUs (Intel Xeon), summing to 25 min.", "r²SCAN single point, 17 runs: from 18 s (76 atoms, 12 k-points) to 4.9 min (228 atoms, 4 k-points, cell with vacuum) on 16 vCPUs (Intel Xeon), summing to 24 min.", "r²SCAN single point with band energies, 6 runs: from 14 s (76 atoms, 12 k-points, bands at 1 k-point) to 14 min (228 atoms, 6 k-points, bands at 14 k-points, cell with vacuum) on 16 vCPUs (Intel Xeon), summing to 34 min.", "HSE06 single point with band energies (76 atoms, 9 k-points, bands at 1 k-point): 59 s on 32 vCPUs (Intel Xeon).", "HSE06 single point, 4 runs (cell with vacuum): from 94 s (76 atoms, 4 k-points) to 5.7 min (152 atoms, 2 k-points) on 16 vCPUs (Intel Xeon), summing to 15 min.", "Together these used 39 vCPU-hours.", "These runs were for 4 cuts of its faces together."]}}